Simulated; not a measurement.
{"material": "amorphous Zn₇₈Zr₁₃Ge₉ oxide", "family": "amorphous oxide semiconductors", "design": {"base": "Zn", "second": "Zr", "second_percent": 13, "third": "Ge", "third_percent": 9, "fourth": null, "fourth_percent": 0}, "nominal_atomic_percent": {"Ge": 4.05, "O": 54.95, "Zn": 35.14, "Zr": 5.86}, "method": "One cell of this glass, which learned potentials quenched from the melt and DFT then relaxed. One cell's values scatter about the glass's. Springs kept the hot anions from pairing. So fast a quench leaves more disorder than a real glass has, and the composition may really crystallise or unmix. VASP then calculated the cells in r²SCAN+rVV10 at one k-point, without spin. A cell counts as relaxed if no force is over 0.15 eV/Å. A learned potential proposes how the ions follow a strain or a field, and directions in which it slides are pinned. That can leave one cell's modulus a fifth too high. The moduli are Voigt's averages, an upper bound. Neighbours are counted within 1.32 times the cation's usual distance to its three nearest anions, and their means are over the cations. The mean bond length averages each kind of bond's median. The formation energy is from the elements' crystals and molecules, whose runs had their own cutoff and k-meshes, with no correction. The electrons' responses are plain r²SCAN's. ε∞ is from our DFT code, by perturbation theory on a 3×3×3 mesh, with the cells as VASP had relaxed them. The ions' part of κ is VASP's, with Born charges from a finite field at one k-point. The spectrum is VASP's, of independent electrons on a 3×3×3 mesh, with the empty bands raised by HSE06's shift. Tauc's line is fitted where α is 30,000 to 200,000 per cm, and no gap is given where it ends well below the cells' lowest transitions. The index is at 633 nm, from our DFT code's ε∞, with that spectrum's dispersion.", "check_against_measurements": {"summary": "Against measurements on dense films and bulk glasses of oxides and oxynitrides, this method's mean error, and its root-mean-square error in a change, were: density 1% low and 5% (45 cases); Young's modulus 18% low and 21% (29 cases); index 1% high and 3% (34 cases); dielectric constant κ 3% low and 37% (76 cases); Tauc gap 13% low and 23% (31 cases, and 1 with no value). Over amorphous materials of all sorts, they were 1% high and 2% for 50 bond lengths, and 1% high and 13% for 53 coordination numbers. No formation energy or thermal conductivity was compared. Those cases had ε∞ from VASP's finite field at one k-point, so the index and κ with our DFT code's ε∞ haven't been compared with measurements.", "properties": {"density": {"bar": "met", "least_change_taken_as_resolved": "12%"}, "Young's modulus": {"bar": "missed, with an error in a change of 21% (23% among films), against a bar of 11% and 64% for predicting no change", "least_change_taken_as_resolved": "26%"}, "refractive index": {"bar": "missed, with an error in a change of 4.1% among films, against a bar of 3.5% and 19% for predicting no change", "least_change_taken_as_resolved": "7%"}, "dielectric constant κ": {"bar": "missed, with an error in a change of 37% (45% among films), against a bar of 15% and 90% for predicting no change", "least_change_taken_as_resolved": "57%"}, "mean bond length": {"bar": "missed, with an error in a change of 2.7% among films, against a bar of 2% and 22% for predicting no change", "least_change_taken_as_resolved": "4%"}, "mean coordination number": {"bar": "missed, with an error in a change of 13% (15% among films), against a bar of 10% and 69% for predicting no change", "least_change_taken_as_resolved": "17%"}}}, "atoms_in_the_cell": {"Ge": 4, "O": 55, "Zn": 35, "Zr": 6}, "density_g_per_cm3": 5.527, "youngs_modulus_gpa": 93.941, "mean_coordination": 4.444, "mean_bond_length_angstrom": 1.991, "formation_energy_ev_per_atom": -1.956, "static_dielectric_constant": 15.327, "refractive_index": 2.069, "bulk_modulus_gpa": 97.049, "shear_modulus_gpa": 35.087, "electronic_dielectric_constant": 4.116, "hse06_gap_between_levels_at_gamma_ev": 3.261, "failures": [], "structure_from_the_learned_potential": {"cubic_cell_side_angstrom": 10.66, "positions_angstrom": {"Ge": [[7.448, 10.505, 7.14], [2.304, 5.796, 5.621], [8.797, 2.315, 1.857], [0.067, 5.905, 1.409]], "O": [[6.094, 8.941, 9.453], [7.783, 3.81, 1.896], [1.673, 5.721, 3.998], [1.154, 7.074, 9.669], [7.99, 0.208, 8.833], [0.22, 9.941, 10.503], [4.752, 10.236, 1.153], [4.183, 4.325, 10.435], [2.513, 1.16, 7.153], [5.01, 1.142, 9.586], [7.662, 1.063, 1.215], [6.866, 6.4, 3.889], [1.081, 7.366, 1.876], [4.037, 5.834, 5.646], [8.658, 0.358, 5.983], [5.371, 3.282, 4.503], [7.342, 8.787, 6.871], [2.053, 1.994, 0.589], [10.445, 2.149, 2.584], [4.703, 2.327, 1.882], [7.121, 9.068, 1.501], [2.05, 10.046, 1.695], [9.543, 7.633, 4.913], [10.207, 4.799, 2.7], [3.856, 9.354, 6.666], [7.427, 3.084, 6.679], [1.644, 4.172, 6.076], [9.258, 6.989, 1.936], [4.608, 3.55, 7.605], [1.498, 7.025, 6.583], [3.019, 9.379, 9.314], [6.707, 6.103, 7.379], [9.913, 2.328, 7.65], [4.195, 8.035, 3.392], [8.798, 7.908, 9.438], [9.838, 5.197, 10.622], [4.219, 5.221, 2.479], [5.876, 0.583, 6.745], [3.54, 7.322, 0.624], [2.381, 3.001, 3.307], [9.782, 2.197, 0.188], [7.324, 3.468, 9.448], [8.02, 1.85, 3.605], [6.719, 9.405, 4.175], [3.908, 0.27, 4.285], [1.138, 9.512, 4.675], [0.237, 1.92, 5.187], [9.537, 5.429, 7.629], [0.188, 9.746, 7.535], [9.87, 10.158, 2.67], [3.802, 6.62, 8.533], [6.749, 6.275, 0.267], [9.525, 4.231, 5.071], [1.561, 4.864, 0.956], [1.602, 3.962, 8.864]], "Zn": [[7.568, 7.91, 5.138], [2.795, 8.072, 7.644], [5.362, 3.097, 9.394], [3.951, 2.081, 3.88], [6.01, 8.071, 2.812], [8.672, 2.063, 9.162], [5.22, 9.798, 5.336], [7.123, 7.614, 8.43], [2.892, 6.805, 2.701], [5.244, 5.29, 4.197], [2.755, 3.033, 7.53], [9.686, 9.563, 9.014], [7.872, 4.751, 0.125], [0.196, 4.025, 7.518], [8.356, 5.512, 3.037], [10.381, 8.276, 3.114], [3.73, 1.03, 0.451], [4.905, 5.523, 7.396], [0.208, 8.541, 6.087], [4.024, 0.11, 8.115], [5.632, 2.532, 6.3], [2.555, 10.412, 5.625], [10.655, 0.304, 4.246], [0.553, 0.935, 7.225], [3.679, 9.752, 2.743], [6.329, 2.721, 2.864], [7.71, 4.586, 7.844], [4.997, 5.922, 0.772], [0.562, 3.489, 10.436], [9.506, 5.986, 5.808], [2.555, 5.55, 9.602], [8.07, 7.69, 0.567], [7.875, 10.386, 2.926], [4.521, 8.006, 9.736], [10.1, 6.519, 9.099]], "Zr": [[0.682, 3.71, 4.035], [3.229, 3.7, 1.5], [0.574, 0.625, 1.242], [6.379, 10.445, 0.07], [1.894, 8.555, 0.118], [8.818, 2.341, 5.56]]}}, "structure_relaxed_by_dft": {"cubic_cell_side_angstrom": 10.637, "positions_angstrom": {"Ge": [[7.431, 10.475, 7.122], [2.289, 5.796, 5.613], [8.779, 2.311, 1.854], [0.073, 5.891, 1.397]], "O": [[6.094, 8.927, 9.418], [7.765, 3.813, 1.902], [1.666, 5.716, 3.982], [1.161, 7.073, 9.643], [7.973, 0.205, 8.819], [0.213, 9.92, 10.481], [4.737, 10.207, 1.15], [4.184, 4.324, 10.411], [2.519, 1.159, 7.134], [5.005, 1.137, 9.559], [7.635, 1.071, 1.192], [6.858, 6.386, 3.883], [1.083, 7.363, 1.867], [4.024, 5.832, 5.637], [8.659, 0.342, 5.97], [5.366, 3.278, 4.493], [7.331, 8.754, 6.864], [2.044, 1.999, 0.587], [10.428, 2.143, 2.597], [4.692, 2.313, 1.871], [7.096, 9.045, 1.491], [2.04, 10.034, 1.705], [9.515, 7.612, 4.897], [10.199, 4.781, 2.691], [3.833, 9.324, 6.652], [7.41, 3.058, 6.683], [1.636, 4.16, 6.061], [9.238, 6.97, 1.925], [4.603, 3.554, 7.588], [1.466, 7.01, 6.583], [3.023, 9.37, 9.306], [6.708, 6.091, 7.307], [9.892, 2.329, 7.646], [4.191, 8.024, 3.414], [8.791, 7.891, 9.409], [9.826, 5.171, 10.588], [4.223, 5.217, 2.475], [5.857, 0.574, 6.729], [3.539, 7.307, 0.638], [2.383, 2.999, 3.295], [9.765, 2.188, 0.195], [7.307, 3.459, 9.441], [7.999, 1.831, 3.6], [6.7, 9.382, 4.172], [3.893, 0.272, 4.287], [1.117, 9.487, 4.644], [0.236, 1.908, 5.198], [9.509, 5.414, 7.611], [0.225, 9.722, 7.527], [9.833, 10.136, 2.654], [3.794, 6.617, 8.521], [6.737, 6.276, 0.199], [9.492, 4.218, 5.053], [1.575, 4.866, 0.936], [1.614, 3.958, 8.844]], "Zn": [[7.535, 7.873, 5.138], [2.754, 8.068, 7.65], [5.352, 3.091, 9.375], [3.944, 2.077, 3.88], [5.999, 8.046, 2.807], [8.653, 2.059, 9.15], [5.191, 9.748, 5.32], [7.111, 7.569, 8.423], [2.894, 6.798, 2.699], [5.234, 5.282, 4.197], [2.755, 3.035, 7.503], [9.66, 9.557, 8.987], [7.867, 4.748, 0.126], [0.2, 4.023, 7.508], [8.348, 5.494, 3.035], [10.37, 8.256, 3.111], [3.708, 1.015, 0.435], [4.895, 5.529, 7.38], [0.185, 8.529, 6.07], [4.033, 0.11, 8.088], [5.609, 2.52, 6.289], [2.529, 10.39, 5.613], [10.578, 0.292, 4.252], [0.557, 0.944, 7.208], [3.676, 9.739, 2.741], [6.316, 2.707, 2.854], [7.688, 4.572, 7.838], [5.005, 5.916, 0.77], [0.578, 3.465, 10.411], [9.481, 5.97, 5.795], [2.558, 5.544, 9.603], [8.066, 7.687, 0.558], [7.836, 10.365, 2.918], [4.523, 7.995, 9.727], [10.094, 6.506, 9.069]], "Zr": [[0.686, 3.695, 4.029], [3.237, 3.696, 1.494], [0.56, 0.626, 1.249], [6.367, 10.43, 0.061], [1.887, 8.554, 0.127], [8.793, 2.334, 5.551]]}}, "run_times": ["r²SCAN response to a field in our DFT code, 4 runs (100 to 102 atoms): 26 to 33 s each on one H100."]}